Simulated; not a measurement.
{"material": "amorphous Si₅₁Ca₂₂B₁₄Al₁₃ oxide", "nominal_atomic_percent": {"Al": 4.91, "B": 5.29, "Ca": 8.32, "O": 62.19, "Si": 19.28}, "how_its_cells_were_made": "The learned potential PET-MAD-S 1.6 cooled 6 melts of about 98 atoms (starting temperature 4000 to 4500 K) at 110 to 120 K/ps, with its pressure corrected to DFT's, to 45% of their starting temperature, and then to 300 K in a few ps. VASP, in r²SCAN+rVV10 without spin, then relaxed each glass's atoms and volume at 0 K. Springs kept the hot anions from pairing. So fast a quench leaves more disorder than a real glass has, and the composition may really crystallise or unmix.", "cell": "Number 2 of 6. One cell's values scatter about the glass's.", "atoms_in_the_cell": {"Al": 5, "B": 5, "Ca": 8, "O": 61, "Si": 19}, "structure": {"method": "A learned potential's quench, last relaxed in r²SCAN+rVV10 by our DFT code.", "cubic_cell_side_angstrom": 11.039, "positions_angstrom": {"Al": [[7.75, 0.33, 10.79], [3.52, 1.55, 1.6], [8.38, 1.09, 4.56], [1.25, 7.06, 9.69], [9.28, 3.47, 10.41]], "B": [[2.09, 3.25, 0.07], [9.66, 3.09, 7.83], [10.32, 0.69, 7.32], [1.43, 8.52, 3.16], [9.97, 10.43, 5.25]], "Ca": [[7.16, 5.58, 0.69], [2.24, 2.72, 5.3], [2.9, 5.89, 2.39], [9.46, 8.23, 0.11], [5.48, 10.96, 4.89], [4.06, 9.46, 1.39], [1.19, 3.53, 8.47], [10.87, 2.95, 2.52]], "O": [[7.28, 1.44, 0.98], [4.43, 7.58, 7.54], [7.52, 7.44, 10.32], [6.93, 1.06, 3.52], [6.53, 9.01, 8.36], [4.79, 5.63, 9.31], [3.17, 4.59, 4.29], [2.73, 6.85, 10.57], [6.79, 7.04, 3.64], [9.19, 7.71, 4.38], [3.65, 0.43, 5.92], [7.33, 1.32, 6.02], [10.02, 0.61, 5.99], [7.63, 1.36, 9.36], [6.52, 6.48, 7.33], [2.42, 8.19, 2.32], [9.7, 4.54, 0.69], [0.77, 5.08, 2.15], [9.39, 10.63, 0.0], [4.95, 2.12, 2.3], [7.08, 3.58, 2.51], [8.65, 7.04, 1.8], [4.82, 5.98, 0.91], [0.61, 8.67, 9.44], [9.93, 3.96, 8.85], [10.35, 1.91, 7.95], [6.92, 3.78, 5.18], [4.96, 8.14, 10.43], [10.55, 10.61, 8.04], [2.75, 2.71, 10.0], [4.32, 5.04, 6.66], [4.43, 6.86, 4.54], [2.31, 6.53, 5.96], [10.15, 2.08, 10.99], [1.98, 1.83, 7.31], [8.69, 5.24, 3.72], [2.85, 0.21, 2.48], [0.91, 9.8, 3.32], [5.18, 9.19, 3.35], [7.56, 3.82, 10.2], [10.68, 9.36, 5.65], [4.1, 0.86, 8.51], [0.93, 4.31, 6.38], [6.73, 9.97, 10.81], [1.15, 4.21, 10.78], [0.06, 6.6, 10.93], [2.33, 2.82, 1.32], [10.8, 6.79, 6.24], [8.81, 3.36, 6.83], [9.12, 10.58, 4.21], [0.27, 0.62, 1.63], [0.77, 7.58, 3.92], [2.15, 10.3, 7.97], [9.05, 2.66, 3.98], [3.89, 0.64, 0.13], [5.3, 2.58, 10.1], [1.0, 1.51, 3.86], [0.85, 0.14, 10.18], [1.23, 6.0, 8.32], [6.09, 8.67, 5.7], [6.4, 3.15, 7.81]], "Si": [[6.49, 8.62, 9.98], [0.83, 10.15, 8.88], [2.96, 0.57, 7.35], [6.54, 2.01, 2.26], [5.6, 7.94, 4.24], [6.73, 2.7, 9.36], [8.38, 6.81, 3.35], [7.3, 2.87, 6.49], [1.28, 0.26, 2.9], [10.68, 0.58, 0.13], [4.98, 6.02, 7.76], [4.02, 1.62, 9.9], [1.02, 5.88, 6.7], [4.31, 6.61, 10.57], [3.56, 5.72, 5.34], [10.65, 7.85, 5.04], [7.92, 3.85, 3.89], [0.14, 5.21, 0.7], [5.97, 8.05, 7.2]]}}, "density": {"method": "The volume that VASP's r²SCAN+rVV10 gave after the learned potential's quench.", "known_error": "It was 4% from the measured density (root mean square) in 45 oxide glasses and dense films.", "g_per_cm3": 2.49}, "thermal_conductivity": {"method": "Calculated by the harmonic theory of Allen and Feldman, in r²SCAN+rVV10 without spin, by our plane-wave PAW DFT code. That relaxed the cell's atoms again at its volume, to 0.003 eV/Å, and found its force constants by perturbation theory, at 500 eV and Γ. They were interpolated to 4×4×4 wavevectors, with the long-ranged forces of the Born charges. A mode's diffusivity sums its couplings to the others by the heat flux, and we gave that sum's delta function a Gaussian's standard deviation of 1.5 meV, which is four spacings of the lower half of the modes. The modes have Bose–Einstein statistics, and the structure is frozen at every temperature. Anharmonicity, the long free paths of sound waves, any electrons' heat and a film's interfaces are left out.", "known_error": "It usually reads low, and it failed its check on films. For about 55 bulk oxide glasses at room temperature, it gave a median 0.8 of the measured value, and 0.65 to 1.1 for eight in ten. About a quarter of those were measured as diffusivities, which we multiplied by our own heat capacities. For 19 oxide and nitride films the median was 0.8 too, but that range was 0.5 to 1.6, and it predicted the changes between one laboratory's films no better than assuming none. In–Zn and In–Ga–Zn oxides read 0.45 to 0.75, and no oxide of Hf or Zr could be checked. Other temperatures are nearly unchecked, and the cold values can be much lower still, as Si₃N₄'s was at 100 K.", "cautions": ["Some of these results are doubtful; see the notes after them."], "at_300_k_w_per_m_k": 0.781, "along_x_y_and_z_at_300_k_w_per_m_k": [0.8, 0.741, 0.801], "by_temperature_w_per_m_k": {"100 K": 0.423, "150 K": 0.566, "200 K": 0.662, "250 K": 0.73, "300 K": 0.781, "400 K": 0.85, "500 K": 0.894, "600 K": 0.922}, "notes_on_the_results": {"cautions": ["In this cell, some interpolated modes away from Γ are imaginary, and are left out."]}}, "dielectric_response": {"method": "Perturbation theory in r²SCAN+rVV10 by our DFT code, on a shifted 2×2×2 mesh, with the ions' part from the harmonic modes at Γ. One soft mode can dominate that part in a cell.", "known_error": "These weren't themselves checked against measurements. In 356 oxide cells both constants were a median 2% above those of a method in VASP, whose static constant erred by about 25% against measured oxides. That one was 1.6 to 1.8 times too high for five of nine films with much La or Zr, and only 0.4 to 0.6 of the four highest measured constants, those of Nb₂O₅, SrTa₂O₆, LaLuO₃ and a bismuth borate.", "electronic_dielectric_constant": 2.4, "static_dielectric_constant": 6.26, "mean_born_charges_e": {"Al": 2.66, "B": 2.13, "Ca": 2.34, "O": -1.66, "Si": 3.07}}, "run_times": ["r²SCAN+rVV10 relaxation, perturbation theory with a field and Allen–Feldman sums in our DFT code (98 atoms): 390 s on 16 vCPUs (AMD EPYC)."]}